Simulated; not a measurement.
{"reaction": "V(vinyl)4 → V(vinyl)3 + vinyl", "what": "Loss of vinyl from tetravinylvanadium as a radical, in the gas", "ligands": {"vinyl": "vinyl"}, "about": "Each species is calculated as one uncharged molecule in vacuum, in its lowest form found, whatever its form in a real solid, liquid or vapour. Molecules are chosen to fill series, and some have never been made.", "series": ["Loss of vinyl from M(vinyl)4 as a radical, in the gas", "Loss of X from VX4 as a radical, in the gas"], "method": {"program": "The DFT code, in Gaussian basis sets, with all electrons and scalar relativity (X2C).", "structures": "Shapes, conformers and spins were searched with the learned potential OrbMol-v2. The lowest few of each spin were then relaxed in PBE0-D3(BJ), which also gave the harmonic vibrations. That used x2c-TZVPPall on C and H, and the energies' basis on other atoms.", "energies": "Single points on those structures, each with a search for lower electronic states, in x2c-TZVPPall (quadruple zeta from K on) with added diffuse functions, and with no counterpoise correction. Open shells are unrestricted, and so is a singlet where that lowers it. Each species has the spin that is lowest in ωB97M-V, which is the main method. ωB97M(2) is a double hybrid. Its second-order term can fail badly for a partly filled d shell, above all in the first row.", "CCSD(T)": "On restricted Hartree–Fock orbitals, in x2c-TZVPPall, plus MP2's change on going to x2c-QZVPPall with added diffuse functions. Hf to Hg instead have cc-pwCVTZ-PP and cc-pwCVQZ-PP, with core potentials. The valence is correlated, with any shells just under it, and the rest is frozen. It isn't extrapolated to a complete basis.", "thermal_terms": "An ideal gas at 1 bar, of rigid rotors with PBE0-D3(BJ)'s unscaled harmonic vibrations. The entropy of modes under about 100 cm⁻¹ is damped by Grimme's formula. Only one conformer counts, so entropies and free energies of floppy molecules are rough. All the methods share these terms, and the spin–orbit shift.", "charges_and_bond_orders": "Intrinsic charges and spin populations come from the DFT code's own form of intrinsic atomic orbitals, and bond orders are Wiberg–Mayer indices in similar orbitals.", "spin_orbit_coupling": "Only degenerate radicals' first-order lowering is counted, from their PBE0 orbitals, or for a free atom from the DFT code's built-in PBE atom."}, "check_against_measurements": "This reaction counts as unchecked, as the check had too few cases like it. On 30 measured transition metals' bond enthalpies (nearly all to F, Cl or methyl, and none of them to Zr or Hf), ωB97M-V is off by a mean of 18 kJ/mol (4.8%), and passes the marks that were set beforehand.", "check_of_the_search": "Of 139 random reactions that were searched again, with 2.5 times the effort and other random starts, 0 of 263 species and 2 of 32 saddles came out over 4 kJ/mol lower. The largest fall in a barrier was 41 kJ/mol (13%). The reaction enthalpies moved by a mean of 0.1 kJ/mol (0.04%). That leaves out 1 whose repeat hadn't ended.", "products_less_reactants": {"enthalpy_at_298_K_kJ_per_mol": {"ωB97M-V": 201.5, "PBE0-D3(BJ)": 207.9, "r²SCAN-D4": 212.9, "ωB97M(2)": 217.3, "CCSD(T)": 217.1}, "agreement": "The 5 values agree on its sign. They span 16 kJ/mol, or 8% of ωB97M-V's.", "its_parts_kJ_per_mol": {"ωB97M-V electronic energy": 215.7, "spin–orbit shift": 0.0, "PBE0-D3(BJ) zero-point energy": -14.1, "heating to 298 K": -0.1}, "PBE0-D3(BJ)_entropy_at_298_K_J_per_mol_K": 168, "ωB97M-V_Gibbs_energy_at_1_bar_kJ_per_mol": {"298 K": 151, "500 K": 115, "700 K": 79}, "D3(BJ)_dispersion's_part_of_PBE0's_value_kJ_per_mol": 13.7}, "the_broken_bond_in_PBE0-D3(BJ)": {"ligand": "vinyl", "distances_Å": {"V–C": 1.998}, "bond_order": 0.86, "relaxed_force_constant_N_per_m": 217, "ligand's_intrinsic_charge_e": -0.32, "ligand's_Bader_charge_e": -0.44, "electronic_energy_to_part_the_unrelaxed_fragments_kJ_per_mol": 287, "their_relaxation_afterwards_kJ_per_mol": {"the rest": -45, "the ligand": -19}}, "ceilings_on_the_rate": {"method": "A rough ceiling, as no path was searched: the equilibrium constant, times the rate at which the two products would rejoin if every collision of hard spheres 5 Å across did so, and at most kT/h. A barrier to rejoining, a change of spin or the need to line up makes the real rate lower, perhaps by powers of ten. It's the forward rate alone, in the high-pressure limit, so a small molecule at a reactor's pressure can be far slower, and a surface far faster. The rates aren't checked against measurements, and an error of 10 kJ/mol changes one 8-fold at 300 °C. The methods share their entropies, whose error can be tenfold too, and isn't in the spread.", "200 °C": {"log10_of_the_rate_per_s": {"ωB97M-V": -3.3, "PBE0-D3(BJ)": -4.0, "r²SCAN-D4": -4.6, "ωB97M(2)": -5.1, "CCSD(T)": -5.1}, "spread_across_methods_in_powers_of_ten": 1.7, "in_ωB97M-V": {"set_by": "the products' parting", "ΔH_kJ_per_mol": 200, "log10_of_the_prefactor_of_exp(−ΔH/RT)_per_s": 18.8}}, "300 °C": {"log10_of_the_rate_per_s": {"ωB97M-V": 0.6, "PBE0-D3(BJ)": 0.0, "r²SCAN-D4": -0.5, "ωB97M(2)": -0.9, "CCSD(T)": -0.8}, "spread_across_methods_in_powers_of_ten": 1.4, "in_ωB97M-V": {"set_by": "the products' parting", "ΔH_kJ_per_mol": 199, "log10_of_the_prefactor_of_exp(−ΔH/RT)_per_s": 18.7}}, "400 °C": {"log10_of_the_rate_per_s": {"ωB97M-V": 3.3, "PBE0-D3(BJ)": 2.8, "r²SCAN-D4": 2.4, "ωB97M(2)": 2.1, "CCSD(T)": 2.1}, "spread_across_methods_in_powers_of_ten": 1.2, "in_ωB97M-V": {"set_by": "the products' parting", "ΔH_kJ_per_mol": 198, "log10_of_the_prefactor_of_exp(−ΔH/RT)_per_s": 18.7}}}, "species": [{"species": "V(vinyl)4", "name": "tetravinylvanadium", "formula": "C8H12V", "spin": "doublet", "⟨S²⟩_in_ωB97M-V": 0.765, "starts_relaxed": {"by the learned potential": 48, "by DFT, until clearly higher": 3}, "in_PBE0-D3(BJ)": {"bonds_to_the_centre": [{"ligand": "vinyl", "count": 4, "distances_Å": {"V–C": 1.997}, "bond_order": 0.86, "relaxed_force_constant_N_per_m": 217, "ligand's_intrinsic_charge_e": -0.32}], "angles_degrees": {"C–V–C": [103, 113]}, "centre's_charge_e": {"intrinsic": 1.27, "Bader": 1.76}, "centre's_intrinsic_spin_population": 1.16, "dipole_moment_D": 0.02, "highest_filled_level_eV": -6.53, "orbital_gap_eV": 3.8, "zero_point_energy_kJ_per_mol": 430.4, "entropy_at_298_K_J_per_mol_K": 490, "strongest_harmonic_infrared_bands_[cm⁻¹,km/mol]": [[570, 250], [615, 96], [998, 105], [1028, 73], [3092, 90]], "atoms_Å": "V 0.000 0.000 0.000; C 2.790 0.714 0.025; C 1.571 1.223 -0.165; H 3.702 1.289 -0.129; H 2.939 -0.315 0.344; H 1.482 2.266 -0.472; C -2.175 1.304 1.359; C -0.978 0.751 1.571; H -2.810 1.670 2.165; H -2.585 1.416 0.358; H -0.611 0.677 2.596; C -0.653 0.555 -2.749; C -1.113 -0.060 -1.657; H -1.231 0.639 -3.669; H 0.331 1.015 -2.776; H -2.104 -0.516 -1.693; C 0.041 -2.563 1.309; C 0.521 -1.913 0.247; H -0.674 -2.103 1.988; H 0.334 -3.580 1.564; H 1.226 -2.428 -0.407"}}, {"species": "V(vinyl)3", "name": "trivinylvanadium", "formula": "C6H9V", "spin": "triplet", "⟨S²⟩_in_ωB97M-V": 2.03, "spins_tried": ["singlet", "triplet"], "electronic_energies_of_other_low_spins_over_this_one_kJ_per_mol": {"broken-symmetry singlet (a mixture of spins, with ⟨S²⟩ = 0.93 in ωB97M-V)": {"ωB97M-V": 40.7, "PBE0-D3(BJ)": 38.8, "r²SCAN-D4": 35.5, "ωB97M(2)": 34.7}}, "starts_relaxed": {"by the learned potential": 54, "by DFT, until clearly higher": 3}, "in_PBE0-D3(BJ)": {"bonds_to_the_centre": [{"ligand": "vinyl", "count": 1, "distances_Å": {"V–C": 2.036}, "bond_order": 0.8, "relaxed_force_constant_N_per_m": 180, "ligand's_intrinsic_charge_e": -0.44}, {"ligand": "vinyl", "count": 2, "distances_Å": {"V–C": 1.987}, "bond_order": 0.78, "relaxed_force_constant_N_per_m": 240, "ligand's_intrinsic_charge_e": -0.33}], "angles_degrees": {"C–V–C": [117, 120, 122]}, "centre's_charge_e": {"intrinsic": 1.1, "Bader": 1.52}, "centre's_intrinsic_spin_population": 2.1, "dipole_moment_D": 1.27, "highest_filled_level_eV": -5.74, "orbital_gap_eV": 4.4, "zero_point_energy_kJ_per_mol": 320.1, "entropy_at_298_K_J_per_mol_K": 424, "strongest_harmonic_infrared_bands_[cm⁻¹,km/mol]": [[608, 47], [641, 85], [922, 60], [1197, 45], [1481, 40]], "atoms_Å": "V 0.000 0.000 0.000; C -1.581 1.215 -2.294; C -0.767 1.411 -1.251; H -1.893 0.220 -2.603; H -1.989 2.034 -2.885; H -0.521 2.454 -1.024; C 0.339 -1.699 -1.482; C -0.314 -1.930 -0.351; H 0.711 -0.666 -1.724; H 0.575 -2.369 -2.305; H -0.701 -2.903 -0.072; C 0.032 0.989 2.031; C 1.177 0.628 1.467; H -0.165 1.472 2.985; H -0.948 0.830 1.497; H 2.143 0.767 1.937"}}, {"species": "vinyl", "name": "vinyl radical", "formula": "C2H3", "smiles": "[CH]=C", "spin": "doublet", "⟨S²⟩_in_ωB97M-V": 0.762}], "run_times": ["search over shapes, conformers and spins, with the learned potential OrbMol-v2, 3 runs (5 to 21 atoms): 14 to 379 s each on 4 vCPUs (AMD EPYC).", "PBE0-D3(BJ) relaxations and vibrations, in the DFT code, 2 runs (16 to 21 atoms): 1,011 to 1,135 s each on 8 vCPUs (AMD EPYC).", "single points in four functionals, with PBE0's charges and bond orders, in the DFT code, 3 runs (16 to 21 atoms): 184 to 595 s each on 8 vCPUs (AMD EPYC, Intel Xeon).", "PBE0-D3(BJ) relaxations and vibrations, in the DFT code (5 atoms): 19 s on 4 vCPUs (AMD EPYC).", "single points in four functionals, with PBE0's charges and bond orders, in the DFT code (5 atoms): 16 s on 4 vCPUs (AMD EPYC).", "CCSD(T) in a triple-zeta basis, and MP2 in a quadruple-zeta one, in the DFT code (21 atoms): 118 s on one H200.", "CCSD(T) in a triple-zeta basis, and MP2 in a quadruple-zeta one, in the DFT code, in which at least one calculation stopped for want of memory (16 atoms): 165 s on 16 vCPUs (AMD EPYC).", "CCSD(T) in a triple-zeta basis, and MP2 in a quadruple-zeta one, in the DFT code (16 atoms): 841 s on 32 vCPUs (AMD EPYC).", "CCSD(T) in a triple-zeta basis, and MP2 in a quadruple-zeta one, in the DFT code (5 atoms): 8 s on 4 vCPUs (AMD EPYC).", "PBE0-D3(BJ) single points of the two unrelaxed fragments, in the DFT code (16 atoms): 17 s on 8 vCPUs (AMD EPYC)."]}